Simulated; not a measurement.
{"formula": "Ce5ThN6", "space_group": "C2/m", "property": "magnetic ground state among collinear orders", "method": {"name": "r²SCAN", "program": "dft", "known_error": "On compounds of Ce, Yb and the actinides in our tests, it told rightly whether a magnet has a net moment or is an antiferromagnet in 29 of 41, and gave moments to 30 of 43 that have no magnetic order. Its competing phases and elements may have used any of our builds. Put on one zero, their energies agreed within 0.13 meV per atom in nine of ten, but about one magnetic run in fifty ended in another state."}, "notes": ["The moments are spins alone, and a site's is that within a sphere whose radius is about 0.4 of its atom's shortest bond.", "A label such as Ce1 counts that element's sites, in the structure's order.", "The values with spin–orbit coupling rest on a further run, with no atom moved and the spins started along c. All the others leave it out. A small change in Ce's spin doesn't show that the coupling matters little.", "The polarisation is averaged over about 0.1 eV.", "r²SCAN leaves the 4f electron of trivalent Ce at the Fermi level, which can make an insulator a metal. A partly filled 4f shell has several states in r²SCAN, and a calculation can end in one that is up to 0.1 eV per atom above the lowest.", "r²SCAN can give a metal moments that are too large, or that the real one lacks, and can choose the wrong order.", "The moment on Ce is the spin alone, without the orbital moment, which opposes the spin and is usually larger."], "caution": "Some of these results are doubtful; see the notes after them.", "structure": {"cell": {"a": 6.258, "b": 10.838, "c": 6.256, "beta": 109.46}, "sites": [["Ce", "2a", 0, 0, 0], ["Ce", "4g", 0, 0.332, 0], ["Ce", "4h", 0, 0.1664, 0.5], ["Th", "2d", 0, 0.5, 0.5], ["N", "4i", 0.2526, 0, 0.748], ["N", "8j", 0.2524, 0.1651, 0.2521]], "relaxed_in": "r²SCAN", "starting_structure": "a calculated one from the Alexandria database"}, "values": {"magnetic_order": "ferromagnetic", "kind_of_order_is_decided_in_this_method": false, "net_moment_μB_per_formula_unit": 3.83, "magnetisation_T": 0.22, "site_moments_μB": {"Ce1": 0.65, "Ce2": 0.65, "Ce3": 0.64, "Th": 0.03, "N1": -0.04, "N2": -0.04}, "spin_polarisation_at_fermi_level_percent": 64, "with_spin_orbit": {"sizes_of_spin_moments_μB": {"Ce": 0.63}, "net_spin_moment_μB_per_formula_unit": 3.75}, "without_it_on_the_same_k_points": {"sizes_of_spin_moments_μB": {"Ce": 0.66}, "net_spin_moment_μB_per_formula_unit": 3.89}, "list_of_orders": [{"order": "parallel spins", "energy_meV_per_magnetic_atom": 0}, {"order": "spins opposed in none of the Ce1–Ce2 pairs at 3.60 Å, none of the Ce2–Ce2 pairs at 3.60 Å, half of the Ce2–Ce3 pairs at 3.61 Å, half of the Ce1–Ce3 pairs at 5.11 Å and half of the Ce2–Ce3 pairs at 5.11 Å", "energy_meV_per_magnetic_atom": 2.1}, {"order": "spins opposed in all of the Ce1–Ce2 pairs at 3.60 Å, all of the Ce2–Ce2 pairs at 3.60 Å, half of the Ce2–Ce3 pairs at 3.61 Å, half of the Ce1–Ce3 pairs at 5.11 Å and half of the Ce2–Ce3 pairs at 5.11 Å", "energy_meV_per_magnetic_atom": 3.9}, {"order": "spins opposed in all of the Ce1–Ce2 pairs at 3.60 Å, half of the Ce2–Ce2 pairs at 3.60 Å, 1/4 of the Ce2–Ce3 pairs at 3.61 Å, all of the Ce1–Ce3 pairs at 5.11 Å and all of the Ce2–Ce3 pairs at 5.11 Å", "energy_meV_per_magnetic_atom": 12.6}]}, "ground_state": {"method": "r²SCAN", "program": "dft", "energy_above_hull_meV_per_atom": 1}, "notes_on_the_results": {"notes": ["By their coarse meshes of k-points, the list's energies can be several meV off.", "The magnetic order is undecided, since the lowest states are too close to rank with confidence. One of them has opposed spins and no net moment, and the values are for another. The pairs that N bridges at over 140° are Ce–N–Ce at 5.11 Å (179°).", "This is the lowest state found from 32 collinear starts. The list's distances and energies, per Ce, are from rougher runs with fewer k-points, on the structure relaxed from parallel spins. With the full k-points, and relaxed only where that promised a gain, the best other state lies 2.4 meV per Ce higher. The list leaves out further states, from +4.1 up."]}}